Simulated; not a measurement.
{"what": "The passage of one Sr atom through monolayer h-BN with a Stone–Wales defect.", "series": ["Metals through monolayer h-BN with a Stone–Wales defect (the metal changes)", "Sr through openings in monolayer h-BN (the opening changes)", "Sr through sheets with a Stone–Wales defect (the sheet changes)"], "method": "Plane-wave PAW DFT in our DFT code, with a smooth cutoff about 510 eV, Gaussian smearing of 0.01 eV, a dipole correction and a search for lower electronic states at each minimum and top. Structures, and every value that names no other method, are from r²SCAN+rVV10 on Γ alone, at its own lattice constant. The values of HSE06+rVV10, rev-vdW-DF2, RPBE are single points at those structures, and not their own minima or saddles. HSE06's rVV10 has our DFT code's own fitted damping. RPBE has no dispersion. The periodic cell is neutral, with one guest, and the sheet free-standing, with no substrate, metal film or field. Energies are static, with no zero-point or thermal terms, and with collinear spin and no spin–orbit coupling.", "search": "The learned potential PET-MAD-S 1.6 proposed the structures: it dropped the atom on up to ten spots of each face (or of one, where they're alike) and put it at 16 random places in the sheet, all within 2.5 Å of the defect's middle, and relaxed 12 ways through, of which 1 had its minima relaxed in DFT. The minima and tops given here were then relaxed in r²SCAN+rVV10, with every atom free and the cell fixed, the tops by a climbing elastic band. The atom was also dropped into the widest channel in r²SCAN+rVV10 itself. The path is the lowest over all those hops, which may be joined through copies by symmetry. Hops that looked far lower than the highest weren't climbed. No path was tried on which the atom stays behind in place of one of the sheet's, so a lower route may exist.", "lab_check": "The barriers are unchecked, as we found no measured one for a metal's passage through a known opening. Against related measurements, mostly on supported sheets or bulk crystals, r²SCAN+rVV10 missed two of our marks. Taking a top under the free atom's energy plus 0.3 eV as passable, it gave 4 of 5 reported outcomes (3 of them inferred with DFT's help), but not the only one that was blocked, Au at bilayer silica. For K on graphene it gave a binding 46% (0.46 eV) stronger, and a height just over 7% lower, than those on graphite, against marks of 25% and 7%. It met our marks on 6 bond lengths in graphene's holes (1.2% off on average; 4 are EXAFS fits of N-doped carbon powders) and on adatoms' sites and magnetism (5 of 6 right, but not Co's site).", "known_errors": "The search can miss a lower path or minimum. A second one, with other random starts and twice the effort, moved 5 of 58 random cases' barriers by over 0.1 eV: one down by 0.4 eV (53%), and four up by 8 to 14%. Another learned potential led DFT to a barrier over 0.1 eV lower in 2 of 27 (by 4 to 5%), and to such a deeper minimum in 1 of 28 (by 7% of its binding). Cells about twice as large moved 10 barriers by 0.05 eV on average (1.5% of their mean, but 45% of the smallest), and their binding energies by up to 7%, though the cases that depend most on the k-mesh weren't among them. In 4 cases VASP, on the same structures, differed by up to 0.02 eV in the barrier (at most 8%) and up to 0.13 eV in the binding energy (29% of that one).", "definitions": "A minimum counts if the guest has pulled none of the sheet's atoms from its place and lies within 3.3 Å of the defect's axis, or else only where no other was found. A landing is the lowest such one that an atom dropped from that side relaxed into, which can lie within the sheet, or at which the proposed paths stopped at over 0.5 Å from the middle on that side, if the way from there has the same top. A barrier is the path's top over that landing, so it leaves out the energy to get away again afterwards. The binding energy is the free atom's and the empty sheet's, less that of the deepest minimum that counts, which needn't lie on the path. A height is over the sheet's middle plane, as that lies about the atom. The solid metal is fcc Sr.", "empty_sheet": {"cell": "B36N36", "unstrained_lattice_constant_A": 2.499, "faces_are_alike": false, "widest_straight_channel_radius_to_the_nuclei_A": 1.52, "buckling_A": 1.64, "cell_moment_muB": {"r²SCAN+rVV10": 0.0, "HSE06+rVV10": 0.0, "rev-vdW-DF2": 0.0, "RPBE": 0.0}, "highest_filled_and_lowest_empty_level_from_the_upper_vacuum_eV": {"r²SCAN+rVV10": [-5.66, -1.74], "HSE06+rVV10": [-6.22, -1.52]}, "about": "This is the lowest form that was found from starts near the plain cut. One whose atoms have hopped to other sites could be lower.", "largest_move_as_the_opening_relaxed_A": 0.89}, "free_atom_moment_muB": {"r²SCAN+rVV10": 0.0, "HSE06+rVV10": 0.0, "rev-vdW-DF2": 0.0, "RPBE": 0.0}, "outcome": "In the atom's deepest minimum the rotated bond has turned back, so the defect is gone, which gains the sheet alone 7.2 eV in r²SCAN+rVV10. The lowest path that was found goes by way of that healed sheet, so its top is no barrier for passing through the defect, and neither that nor a binding energy is given.", "landing_from_above": {"height_A": 2.24, "nearest_neighbours_A": {"N": [2.25, 2.8], "B": [2.6, 2.87, 2.89, 2.94]}, "guest_hirshfeld_moment_muB": 0.0, "guest_bader_charge_e": 1.52, "sheet_bonds_opened": ["N–N from 1.45 to 2.87 Å"], "largest_move_of_a_sheet_atom_A": 1.35, "cell_moment_muB": {"r²SCAN+rVV10": 0.0, "HSE06+rVV10": 0.0, "rev-vdW-DF2": 0.0, "RPBE": 0.0}, "highest_filled_and_lowest_empty_level_from_the_upper_vacuum_eV": {"r²SCAN+rVV10": [-3.63, -1.44], "HSE06+rVV10": [-4.22, -1.74]}}, "landing_from_below": {"height_A": -3.53, "nearest_neighbours_A": {"N": [3.8, 3.81, 3.82], "B": [3.81, 3.82, 3.83]}, "guest_hirshfeld_moment_muB": 0.0, "guest_bader_charge_e": 0.17, "sheet_bonds_opened": ["B–B from 1.69 to 2.50 Å", "N–N from 1.45 to 2.50 Å"], "sheet_bonds_made": ["B–N from 2.47 to 1.44 Å", "B–N from 2.64 to 1.44 Å"], "largest_move_of_a_sheet_atom_A": 1.05, "cell_moment_muB": {"r²SCAN+rVV10": 0.0, "HSE06+rVV10": 0.0, "rev-vdW-DF2": 0.0, "RPBE": 0.0}, "highest_filled_and_lowest_empty_level_from_the_upper_vacuum_eV": {"r²SCAN+rVV10": [-3.15, -1.09], "HSE06+rVV10": [-3.33, -1.1]}}, "top_of_the_path": {"height_A": -0.17, "nearest_neighbours_A": {"N": [2.18, 2.19, 2.51, 2.73], "B": [2.56, 2.6, 2.68, 2.72, 2.81, 2.96, 2.98]}, "guest_hirshfeld_moment_muB": 0.0, "guest_bader_charge_e": 1.49, "sheet_bonds_opened": ["B–N from 1.46 to 3.84 Å", "N–N from 1.45 to 4.11 Å"], "largest_move_of_a_sheet_atom_A": 2.82, "cell_moment_muB": {"r²SCAN+rVV10": 0.0, "HSE06+rVV10": 0.0, "rev-vdW-DF2": 0.0, "RPBE": 0.0}, "highest_filled_and_lowest_empty_level_from_the_upper_vacuum_eV": {"r²SCAN+rVV10": [-5.65, -3.6], "HSE06+rVV10": [-6.3, -3.41]}, "energy_of_bending_the_sheet_alone_eV": 6.83}, "path": {"about": "From above to below, in r²SCAN+rVV10. Energies count from the landing from above, and the images' include the smearing's entropy.", "steps": [{"minimum_eV": 0.0, "height_A": 2.24, "nearest_neighbours_A": {"N": [2.25, 2.8], "B": [2.6, 2.87, 2.89, 2.94]}}, {"hop": "not climbed, as it looked far lower than the highest"}, {"minimum_eV": 0.12, "height_A": 2.1, "nearest_neighbours_A": {"N": [2.26, 2.34], "B": [2.94, 2.96]}}, {"hop": "climbed", "top_eV": 3.18, "images_height_A": [2.1, 1.91, -0.17, -1.84, -1.98, -2.25, -3.34, -2.3, -2.13], "images_eV": [0.12, 0.23, 3.18, 0.37, -0.17, -1.6, -4.87, -2.43, -0.76], "images_cell_moment_muB": [0, 0, 0, 0, 0, 0, 0, 0, 0], "its_dips_relaxed": [{"minimum_eV": -4.93, "height_A": -3.48, "nearest_neighbours_A": {"N": [3.47], "B": [3.75, 3.78, 3.81]}}]}, {"minimum_eV": -0.76, "height_A": -2.13, "nearest_neighbours_A": {"N": [2.27, 2.3, 2.59], "B": [2.68, 2.98]}}, {"hop": "not climbed, as it looked far lower than the highest"}, {"minimum_eV": -4.93, "height_A": -3.53, "nearest_neighbours_A": {"N": [3.8, 3.81, 3.82], "B": [3.81, 3.82, 3.83]}}], "crosses_this_far_from_the_axis_A": 0.4}, "structures": {"about": "Cartesian positions in Å, from r²SCAN+rVV10, of the guest and of 24 of the sheet's atoms about its way.", "cell": [[14.996, 0.0, 0.0], [-7.498, 12.987, 0.0], [0.0, 0.0, 14.0]], "empty": ["B -0.38 -0.44 -0.41", "N 0.29 0.62 0.12", "B -1.72 2.45 0.18", "N -0.36 1.90 0.38", "N -1.79 3.93 0.28", "B 1.82 -3.98 -0.34", "B 0.43 -1.92 -0.59", "N 1.75 -2.51 -0.36", "B 1.76 0.66 0.34", "N 2.94 -0.26 0.14", "B 0.75 2.72 0.72", "N 1.98 1.99 0.79", "N 0.67 4.13 0.76", "B 2.96 -1.73 -0.09", "B 4.28 0.40 0.23", "B 3.22 2.64 0.67", "N -4.33 -0.40 -0.32", "N -3.21 -2.63 -0.62", "B -3.01 0.27 -0.32", "N -1.82 -0.55 -0.58", "N -2.97 1.72 -0.06", "B -0.67 -4.13 -0.63", "B -1.95 -1.98 -0.74", "N -0.71 -2.74 -0.86"], "landing_from_above": ["Sr 0.17 0.12 1.93", "B -0.19 -0.35 -0.60", "N 0.64 0.56 -1.18", "B -1.82 2.56 0.44", "N -0.63 1.99 0.96", "N -1.87 4.00 0.19", "B 1.84 -3.97 -0.08", "B 0.49 -1.87 -0.13", "N 1.80 -2.51 -0.16", "B 1.84 0.62 -0.43", "N 3.04 -0.29 -0.30", "B 0.58 2.60 0.54", "N 1.86 1.81 0.48", "N 0.62 4.02 0.26", "B 3.04 -1.75 -0.27", "B 4.33 0.37 -0.09", "B 3.12 2.53 0.35", "N -4.29 -0.37 -0.13", "N -3.15 -2.57 -0.05", "B -2.98 0.34 -0.11", "N -1.73 -0.46 -0.25", "N -3.04 1.77 0.13", "B -0.66 -4.08 0.04", "B -1.90 -1.89 -0.10", "N -0.68 -2.66 0.03"], "landing_from_below": ["Sr -1.89 1.06 -3.52", "B -0.62 0.36 0.01", "N 0.63 -0.36 0.01", "B -1.87 2.53 0.01", "N -0.63 1.80 0.00", "N -1.87 3.97 0.01", "B 1.87 -3.97 -0.01", "B 0.63 -1.81 0.00", "N 1.87 -2.53 0.00", "B 1.88 0.36 0.00", "N 3.12 -0.36 0.00", "B 0.63 2.53 0.00", "N 1.87 1.80 0.00", "N 0.63 3.97 -0.01", "B 3.12 -1.80 0.00", "B 4.37 0.36 0.00", "B 3.13 2.53 -0.01", "N -4.37 -0.36 0.02", "N -3.12 -2.53 0.01", "B -3.13 0.36 0.02", "N -1.87 -0.36 0.01", "N -3.12 1.80 0.01", "B -0.62 -3.97 -0.01", "B -1.87 -1.81 0.00", "N -0.63 -2.53 0.00"], "top_of_the_path": ["Sr -0.31 0.31 -0.84", "B 1.25 -1.02 -2.37", "N 1.78 0.14 -2.22", "B -1.87 2.54 0.32", "N -0.61 1.95 0.58", "N -1.92 4.00 0.28", "B 1.83 -3.98 -0.21", "B 0.62 -2.20 -1.31", "N 1.85 -2.56 -0.58", "B 2.27 0.62 -0.92", "N 3.16 -0.32 -0.27", "B 0.59 2.60 0.24", "N 1.86 1.87 -0.25", "N 0.61 4.04 0.27", "B 3.10 -1.78 -0.31", "B 4.37 0.38 0.12", "B 3.10 2.57 0.08", "N -4.47 -0.37 0.07", "N -3.22 -2.57 -0.21", "B -3.25 0.31 -0.33", "N -2.32 -0.49 -1.05", "N -3.12 1.77 0.02", "B -0.70 -3.97 -0.35", "B -2.11 -1.84 -0.79", "N -0.72 -2.59 -0.89"]}, "run_times": ["relaxation with r²SCAN+rVV10 in our DFT code (2 atoms): 4 s on 8 vCPUs (AMD EPYC).", "starting structures, relaxed by the learned potential PET-MAD-S 1.6 (72 atoms): 128 s on 4 vCPUs (AMD EPYC).", "r²SCAN+rVV10 relaxations in our DFT code, with searches for lower electronic states, 20 runs (72 to 73 atoms): 30 to 432 s each on 16 vCPUs (AMD EPYC, AMD EPYC 9755, Intel Xeon).", "a search for resting places and paths, by the learned potential PET-MAD-S 1.6 (73 atoms): 2,129 s on 8 vCPUs (AMD EPYC).", "r²SCAN+rVV10 climbing elastic band in our DFT code, with a search for lower electronic states at its top (73 atoms): 669 s on 16 vCPUs (Intel Xeon).", "single points in our DFT code, with searches for lower electronic states, by r²SCAN+rVV10, rev-vdW-DF2, RPBE, 5 runs (1 to 73 atoms): 46 to 196 s each on 16 vCPUs (AMD EPYC, Intel Xeon).", "HSE06+rVV10 single point in our DFT code, started from r²SCAN+rVV10's, with searches for lower electronic states, 3 runs (73 atoms): 19 to 24 s each on one H100.", "single points in our DFT code, with searches for lower electronic states, by r²SCAN+rVV10 (72 atoms): 72 s on 16 vCPUs (AMD EPYC).", "HSE06+rVV10 single point in our DFT code, started from r²SCAN+rVV10's, with searches for lower electronic states, 2 runs (1 to 72 atoms): 14 to 19 s each on one H200.", "r²SCAN+rVV10 relaxation of the solid metal in our DFT code (1 atoms): 63 s on 8 vCPUs (AMD EPYC)."]}